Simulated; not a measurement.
{"what": "Modifying a surface, as before an etch: added HBr, on bare rutile TiO₂(110)", "coverage": "1 HBr molecule in the cell, which is 0.9 per nm², or 1/6 for each (1×1) cell of the unreconstructed face", "series": "The coverage changes, through 1, 2, 3, 4, 6 and 9 in the cell.", "method": "Plane-wave PAW DFT in our DFT code, with a smooth cutoff centred on 570 eV, a Γ-centred 2×2 mesh, a dipole correction, and Gaussian smearing of 0.02 eV, extrapolated to zero. Slabs and gases were relaxed in r²SCAN+rVV10. RPBE, rev-vdW-DF2 and HSE06 are single points on the r²SCAN+rVV10 structures and lattice, and of those only rev-vdW-DF2 has dispersion. The cell keeps the untreated lattice, so a modified layer can be strained. Energies have no zero-point, thermal or spin–orbit terms, and none is a barrier. Each slab's energy had a search for lower electronic states, spin-polarised ones included (a lighter one in HSE06). Each gas is the lowest of a few shapes, in each functional's own lowest spin, which needn't be the measured ground state.", "starting_surface": "Ti₃₆H₁₂O₇₈, over 114.8 Å². The slab was cut from the bulk crystal, with 3 trilayers, of which the lowest is held. Its back has split water, which stands in for the crystal below. Binding on this face swings with the number of layers. On the bare slab, split water is bound about 0.1 eV (8%) more strongly than the mean for six and seven layers, and NH₃ within 2% of it. The slab's highest filled level lies in its lower half, about 0.3 eV inside the upper half's gap.", "search": "Basin hopping with short anneals, on the learned potentials PET-MAD-XS and PET-MAD-S (1.6), which have no spin, tried 4,734 structures, with the added atoms on the surface, in its bonds and beneath it. The lowest structures with other added elements were also tried here, first on a learned potential. The surface's own atoms could move, but none was added or lost. A structure didn't count if a molecule had come off (but for a hydride that hydrogen bonds hold), if two like added atoms had bonded, if one lay among the held atoms, or if it stood over 6 Å above the starting top. DFT calculated 7 of them and relaxed 3, with PET-MAD-S choosing the optimiser's steps. The lowest in this cell needn't be the real surface's form, nor one that it can reach.", "known_errors": "This surface's values haven't been checked against measurements. On elemental metals, r²SCAN+rVV10 overbound 14 measured adatoms by a mean 12% of their bonds (0.41 eV), and RPBE erred by 5%. Against nine measured enthalpies of reactions among main-group gases, the bare electronic energies were off by a mean 2% (0.16 eV) in r²SCAN+rVV10, 8% in RPBE, 5% in rev-vdW-DF2 and 2% in HSE06. Against four of tungsten's fluorides, which also lack spin–orbit coupling, r²SCAN+rVV10 overbound by a mean 7% (0.9 eV). Removal energies haven't been checked against measurements, and aren't etch rates. They can jump by several eV between coverages, with how well the hole heals. Of about 1,600 whose remaining atoms another calculation also reached, a fifth were over 10% lower with the rest in its lowest known form. RPBE's removal energies can be far below the others'. In one test each on Si, TiN and HfO₂, relaxing the slabs in RPBE at its own volume raised them by 1, 5 and 19% (up to 0.65 eV), which closed under a fifth of that difference. A second search, twice as hard and from another seed, ended over 0.05 eV a cell above or below the first in 3 of 78 plain overlayers, and in 33 of 76 rebuilt layers. Those 33 differed by a median 3% of the mean reaction energy (0.04 eV), and four by over 10%. On the same structures and one k-point, VASP differed from our DFT code by a mean 0.7% in both 173 reaction energies (0.01 eV) and 100 removal energies (0.03 eV).", "lowest_structure_in_r²SCAN+rVV10": "The added atoms lie on the surface, and break none of its back bonds. Still whole: 0 of the 1 HBr.", "reaction_energies_eV (negative is downhill)": [{"reaction": "HBr(g) → HBr(surface, split or whole)", "mean_from_the_starting_surface": {"r²SCAN+rVV10": -1.6, "RPBE": -0.74, "rev-vdW-DF2": -1.38, "HSE06": -1.27}, "methods_on_its_sign": "they agree"}], "the_modified_layer": {"about": "All in r²SCAN+rVV10, as means over each group. For the surface's own atoms, two numbers are the values before and after the modification. Bonds are judged by distance. A back bond joins two of the starting surface's atoms, other than H and terminal groups, and counts as broken once it's 25% longer or another atom has gone into it. ICOHP (more negative for a stronger covalent bond, and not a bond energy) and the bond order ICOBI come from our DFT code's own, still provisional projection, and compare only between bonds of the same elements. Bader's charges are left out where their basins are in doubt. Löwdin's depend on the projection, and show only trends.", "added_atoms": [{"atoms": "1 Br, bonded to 1 Ti", "height_over_those_Å": 2.43, "Bader_charge_e": -0.53, "Löwdin_charge_e": -0.3, "Br–Ti": {"length_Å": 2.438, "ICOHP_eV": -3.86, "ICOBI": 0.89}}, {"atoms": "1 H, bonded to 1 O", "height_over_those_Å": 0.72, "Bader_charge_e": 0.61, "Löwdin_charge_e": 0.41, "H–O": {"length_Å": 0.973, "ICOHP_eV": -9.16, "ICOBI": 0.75}}], "lowest_and_highest_added_atom_over_the_starting_top_Å": [0.75, 1.37], "mean_distance_to_the_nearest_like_added_atom_Å": {"Br": 10.97, "H": 10.97}, "the_surface's_atoms": [{"atoms": "1 O, bonded to 1 H of the added atoms", "rise_Å": 0.03, "Bader_charge_e": [-1.04, -1.24], "change_of_Löwdin_charge_e": -0.14, "back_bonds_an_atom": {"before": 2.0, "kept": 2.0}, "kept_back_bonds": {"to": "Ti", "length_Å": [1.818, 2.003], "ICOHP_eV": [-6.06, -3.65], "ICOBI": [0.989, 0.507]}}, {"atoms": "1 Ti, bonded to 1 Br of the added atoms", "rise_Å": 0.38, "Bader_charge_e": [2.33, 2.29], "change_of_Löwdin_charge_e": -0.1, "back_bonds_an_atom": {"before": 5.0, "kept": 5.0}, "kept_back_bonds": {"to": "O", "length_Å": [1.911, 1.993], "ICOHP_eV": [-4.71, -3.87], "ICOBI": [0.727, 0.577]}}], "broken_back_bonds_in_the_cell": 0}, "levels_eV": {"about": "The edges are the highest filled and lowest empty levels on the mesh, from the vacuum over the top face. The whole slab's are often states of its untreated back, so the upper half's take only levels with a third or more of their weight above about the starting slab's middle, and can jump by 1 eV or more as a level crosses that share. They are a thin slab's, which may be surface states, and aren't the bulk's ionisation energy or electron affinity.", "edges": {"r²SCAN+rVV10": {"before": {"whole_slab": [-7.53, -5.29], "upper_half": [-7.93, -5.29]}, "after": {"whole_slab": [-7.65, -5.38], "upper_half": [-7.65, -5.38]}}, "HSE06": {"before": {"whole_slab": [-8.27, -4.87], "upper_half": [-8.65, -4.87]}, "after": {"whole_slab": [-8.22, -4.96], "upper_half": [-8.22, -4.96]}}}, "rise_of_the_vacuum_level_over_the_held_atoms'_potential": {"r²SCAN+rVV10": 0.14, "RPBE": 0.16, "rev-vdW-DF2": 0.11, "HSE06": 0.15}}, "other_structures": {"others_that_r²SCAN+rVV10_relaxed_to_within_0.01_to_0.2_eV_a_cell": 1, "some_with_other_sites_or_bonds (which needn't be the next lowest)": [{"r²SCAN+rVV10_energy_above_this_one_eV_a_cell": 0.12, "added_atoms": "1 Br bonded to 1 Ti; 1 H bonded to 1 O. Broken bonds of the surface's own: 1."}]}, "structure": {"about": "Relaxed in r²SCAN+rVV10, in Cartesian Å, and without its 84 deepest atoms.", "cell": [[10.972, 0.0, 0.0], [3.312, 10.46, 0.0], [0.0, 0.0, 30.0]], "added": ["Br 4.70 3.58 13.45", "H 3.27 5.53 12.83"], "others": ["O 2.88 6.06 12.11", "O 9.06 2.60 12.08", "O 7.63 9.59 12.08", "O 6.68 0.88 12.07", "O 11.47 4.34 12.05", "O 5.24 7.82 12.05", "Ti 4.78 3.48 11.02", "Ti 10.22 3.45 11.00", "Ti 6.47 8.74 11.00", "Ti 8.83 10.45 11.00", "Ti 7.88 1.72 11.00", "O 10.02 8.82 10.97", "O 9.08 0.09 10.97", "O 9.07 5.11 10.95", "O 7.63 7.08 10.95", "O 11.46 6.84 10.95", "O 2.86 8.58 10.95", "O 11.45 1.84 10.95", "O 5.24 10.33 10.95", "O 6.71 3.37 10.91", "O 4.29 1.60 10.91", "Ti 4.14 7.04 10.89", "Ti 12.55 5.16 10.89", "O 5.25 5.37 10.87", "O 2.83 3.60 10.87", "Ti 11.93 8.69 10.63", "Ti 0.02 0.00 10.62", "Ti 9.53 6.97 10.62", "Ti 7.15 5.22 10.62", "Ti 2.40 1.74 10.62", "O 9.10 2.60 9.53", "O 7.62 9.55 9.53", "O 6.71 0.84 9.53", "O 2.83 6.13 9.52", "O 11.45 4.36 9.52", "O 5.23 7.85 9.51", "O 4.78 3.48 8.86", "O 11.92 8.71 8.84", "O 3.33 10.46 8.83", "O 9.54 6.97 8.83", "O 7.18 5.23 8.83", "O 2.38 1.72 8.83"]}, "run_times": ["r²SCAN+rVV10 relaxation of the starting surface in our DFT code, with other functionals' single points (126 atoms): 2,396 s on 16 vCPUs (Intel Xeon).", "r²SCAN+rVV10 relaxations of a gas in our DFT code, with other functionals' single points (2 atoms): 320 s on 8 vCPUs (AMD EPYC).", "relaxations with the treatment undone, on the learned potential PET-MAD-S (1.6): 31 s on 16 vCPUs (AMD EPYC 9755).", "HSE06 single points in our DFT code, from r²SCAN+rVV10's states, 2 runs (126 to 128 atoms): 1,237 to 1,663 s each on 32 vCPUs (AMD EPYC 9755, Intel Xeon).", "basin hopping on the learned potentials PET-MAD-XS and PET-MAD-S (1.6), 2 runs (128 atoms): 1,529 to 1,542 s each on 16 vCPUs (AMD EPYC, Intel Xeon).", "r²SCAN+rVV10 relaxations of a coverage's candidates in our DFT code, with other functionals' single points (128 atoms): 2,160 s on 16 vCPUs (Intel Xeon).", "relaxations with a learned potential, and not DFT (128 atoms): 1 s on one shared H100.", "a look for atoms to remove, on the learned potential PET-MAD-S (1.6): 1 s on 16 vCPUs (Intel Xeon 6975P-C)."]}